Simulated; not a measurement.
{"formula": "Rb2U3TaO12", "space_group": "C2/m", "property": "magnetic ground state among collinear orders", "method": {"name": "r²SCAN+U (U = 1 eV on uranium)", "program": "dft", "known_error": "On oxides and halides of Ce and uranium we have tested it on only two measured magnets, which are too few to give its error."}, "notes": ["The moments are spins alone, and a site's is that within a sphere whose radius is about 0.4 of its atom's shortest bond.", "A label such as U1 counts that element's sites, in the structure's order.", "The values with spin–orbit coupling rest on a further run, with no atom moved and the spins started along c. All the others leave it out. A small change in an actinide's spin doesn't show that the coupling matters little.", "The moments on uranium are the spins alone, without the orbital moment, which opposes the spin and is usually as large or larger. The real moments on uranium, and their order, may be quite different, or they may vanish.", "In our tests on UO₂, CeO₂ and CeF₃, the gap in r²SCAN+U was about 1 to 3 eV too narrow (against the measured gaps in Chen and Kaltsoyannis, J. Phys. Chem. C 126, 11426, 2022; Lukens et al., Chemical Science, 2023; and Itoh et al., Journal of Luminescence, 2009).", "With spin–orbit coupling a gap in r²SCAN+U is usually too narrow, so it needn't be nearer the real one than the gap without.", "With a U, an order of the f orbitals can distort a crystal far more than it really does."], "caution": "Some of these results are doubtful; see the notes after them.", "values": {"magnetic_order": "antiferromagnetic", "kind_of_order_is_decided_in_this_method": false, "net_moment_μB_per_formula_unit": 0.0, "site_moments_μB": {"U1": [0.88, -0.88]}, "with_spin_orbit": {"sizes_of_spin_moments_μB": {"U": {"from": 0.0, "to": 0.81}}}, "without_it_on_the_same_k_points": {"sizes_of_spin_moments_μB": {"U": {"from": 0.0, "to": 0.88}}}, "list_of_orders": [{"order": "the ground state's order (spins opposed in all of the U1–U1 pairs at 7.62 Å and all at 7.69 Å)", "energy_meV_per_magnetic_atom": -0.3}, {"order": "spins opposed in all of the U1–U1 pairs at 7.62 Å and half at 7.69 Å", "energy_meV_per_magnetic_atom": -0.2}, {"order": "spins opposed in all of the U1–U1 pairs at 7.62 Å and none at 7.69 Å", "energy_meV_per_magnetic_atom": -0.1}, {"order": "parallel spins", "energy_meV_per_magnetic_atom": 0}]}, "structure": {"cell": {"a": 13.18, "b": 7.933, "c": 7.624, "beta": 123.57}, "sites": [["Rb", "4i", 0.3426, 0, 0.061], ["U", "2a", 0, 0, 0], ["U", "4f", 0.25, 0.25, 0.5], ["Ta", "2c", 0, 0, 0.5], ["O", "4i", 0.0632, 0, 0.803], ["O", "4i", 0.3162, 0, 0.5635], ["O", "8j", 0.1208, 0.1774, 0.558], ["O", "8j", 0.1335, 0.1965, 0.1849]], "relaxed_in": "r²SCAN+U (U = 1 eV on uranium)", "starting_structure": "a calculated one from the Alexandria database"}, "ground_state": {"method": "r²SCAN+U", "program": "dft", "energy_above_hull_meV_per_atom": 44}, "notes_on_the_results": {"notes": ["By their coarse meshes of k-points, the list's energies can be several meV off.", "The crystal's relaxation began in space group R-3m with 18 atoms in the primitive cell, and didn't keep that symmetry.", "The magnetic order is undecided, since the lowest states are too close to rank with confidence. One of them has a net moment of 1.0 μB per formula unit, and the values are for another. Spins are opposed in all of the U1–U1 pairs at 7.62 Å and in all at 7.69 Å. With its spins parallel, the net moment is 1.00 μB per formula unit, which counts the spin outside the spheres too. The spins lie 7.6 Å or more apart and hardly couple, so they would be paramagnetic at all but the lowest temperatures.", "This is the lowest state found from seven collinear starts. The list's distances and energies, per magnetic atom, are from rougher runs with fewer k-points, on the structure relaxed from parallel spins. With the full k-points, and relaxed only where that promised a gain, this state lies 0.3 meV per magnetic atom below parallel spins. Relaxing this order promised next to no gain, so its structure is the one to which the parallel start relaxed. The list leaves out further states, from 0.0 up. The atoms that count as magnetic here are 1/3 of the U.", "The electrons with a U may settle in several states, and this is the lowest that a search found in this cell. The orbitals with a U have less symmetry than the starting structure, and the atoms were free to follow.", "The ground state's band edges weren't searched for again with spin–orbit coupling, so its gap with that may be too wide."]}}